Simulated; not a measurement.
{"formula": "Ag2SnTeSe2", "space_group": "Cmc2_1", "property": "point defect", "of": {"defect": "Ag on Sn's site"}, "method": {"name": "HSE06 supercell at one k-point, with the atoms held where r²SCAN+rVV10 left them after a search in PBEsol, and corrected for its size", "program": "VASP 6.6.1, with our DFT code for the band gap and the permittivities, and pydefect 0.10.1 for the correction"}, "notes": ["Each charge's spin was chosen at a k-point that splits degenerate levels, and in PBEsol unless another came close there, so a higher one may be the true one. Only the nearest neighbours are listed, so longer bonds may be left out.", "The remaining notes are on the crystal's structure and ground state.", "The ground state's two gaps alone don't show whether spin–orbit coupling has inverted the bands.", "r²SCAN+rVV10 puts Cu's and Ag's filled d levels too high, so such a compound's gap is typically 0.6 to 1.1 eV too narrow, and can close."], "caution": "Some of these results are doubtful; see the notes after them.", "values": {"host_band_gap_eV": 0.75, "stable_charges": null, "transition_levels": [{"charges": "0/-1", "above_valence_band_eV": null, "below_conduction_band_eV": null}, {"charges": "-1/-2", "above_valence_band_eV": null, "below_conduction_band_eV": null}]}, "structure": {"cell": {"a": 12.781, "b": 7.557, "c": 7.246}, "sites": [["Ag", "8b", 0.1724, 0.1549, 0], ["Sn", "4a", 0, 0.3161, 0.4534], ["Te", "4a", 0, 0.3271, 0.8446], ["Se", "8b", 0.1682, 0.1672, 0.3611]], "relaxed_in": "r²SCAN+rVV10", "starting_structure": "a calculated one from the Alexandria database"}, "ground_state": {"method": "r²SCAN+rVV10", "program": "our DFT code", "energy_above_hull_meV_per_atom": 61, "magnetic_order": "none"}, "notes_on_the_results": {"notes": ["Charges from +3 to −3 were calculated, in a supercell of 48 atoms whose images lie 10.5 Å apart. There, at one mean-value k-point, away from Γ, VASP relaxed 25 defect structures with PBEsol, and then, with r²SCAN+rVV10, the best at each charge that the defect held. A relaxation stops, often at its first step in the second functional, once it is predicted to gain under 4 meV more in the first or 8 meV in the second, and that gain is counted. One that runs out of steps may have up to 50 meV left. The size correction (after Kumagai and Oba) uses a static permittivity of 10.7 to 12.9 by axis, from our DFT code's perturbation theory with r²SCAN. That functional gives this crystal a direct gap of only 0.27 eV, so the permittivity is a rough one, from a coarse k-mesh that avoids the points of high symmetry.", "VASP then ran HSE06 on four of the defect's structures and on the perfect cell, with the atoms held. Those are the states that were stable in r²SCAN or might become so, with any other spin that lay lowest in PBEsol but that neither of the two could hold, and the hybrid hasn't tested any other charge. The valence-band top is the perfect cell's highest level, moved by r²SCAN's step from its k-point to the true top, and the gap of 0.7 eV is HSE06's by our DFT code. These values leave out spin–orbit coupling, which narrows the ground state's gap by 0.09 eV.", "A carrier is widely spread in the hybrid. In so small a cell its exchange with itself and the size correction then make its level too deep, so that isn't settled.", "A charge of +1 isn't counted, since its last carriers are probably the band's own, which only so small a cell holds near the defect.", "As the Fermi level rises through the gap, the defect's charge seems to go from +1 to 0, then −1, then −2. (+1/0) isn't settled, and came out 0.00 eV above the valence-band top and 0.75 eV below the conduction-band bottom. (0/−1) isn't settled, and came out 0.43 eV above the valence-band top and 0.32 eV below the conduction-band bottom. (−1/−2) isn't settled, and came out 0.65 eV above the valence-band top and 0.10 eV below the conduction-band bottom.", "Counting from the valence-band top, the study from r²SCAN+rVV10's energies, in the same gap, has (0/−1) at 0.24 eV; (−1/−2) at 0.42 eV. Not all of that study's levels are settled.", "At a charge of −2, with one unpaired electron and 59% of the atoms' spin on two Se, one Ag and one Te, it has 2 Se at 2.49 Å and 2 Te at 2.80 to 2.96 Å, where Sn had 2 Se at 2.52 Å and 2 Te at 2.81 to 2.84 Å, and lies 0.5 Å off the site. At a charge of −1, with two unpaired electrons and 53% of the atoms' spin on two Se, one Ag and one Te, it has 2 Se at 2.53 Å and 2 Te at 2.73 to 2.80 Å, where Sn had 2 Se at 2.52 Å and 2 Te at 2.81 to 2.84 Å. At a charge of 0, with one unpaired electron and 45% of the atoms' spin on two Se, it has 2 Te at 2.61 to 2.71 Å and 2 Se at 2.70 to 2.76 Å, where Sn had 2 Se at 2.52 Å and 2 Te at 2.81 to 2.84 Å, and lies 0.9 Å off the site, and 2 Se atoms have moved 0.9 to 1.1 Å off their sites, and two Se have formed a bond of 2.40 Å. At a charge of +1, it has 2 Te at 2.62 to 2.73 Å and 2 Se at 2.66 to 2.74 Å, where Sn had 2 Se at 2.52 Å and 2 Te at 2.81 to 2.84 Å, and lies 0.7 Å off the site, and 2 Se atoms have moved 1.0 to 1.1 Å off their sites, and two Se have formed a bond of 2.40 Å.", "At a charge of −1 a carrier has a wide orbital, which in so small a cell gains up to 0.09 eV too much by exchange with itself, so it may be bound that much less.", "Where Ag has a partly filled d or f shell, its levels are less sure, since its structures and spins come from semilocal functionals, and a hybrid too can misplace such a shell. That near the conduction-band bottom, and at so high a charge, (−1/−2) may not lie in the gap at all, given the error of the correction for the cell's size.", "The closed shell at a charge of −3 didn't come out stable, but may be, since in r²SCAN the size correction and the valence-band top's move to HSE06's come to over two thirds of its level's height."], "on_the_method": {"known_error": "This sort of defect wasn't checked systematically, but donors' levels deeper than 0.1 eV were 0.3 eV from measured ones on average, and anion vacancies' 0.5 eV."}}, "run_times": {"this_property": ["Our DFT code, r²SCAN single point, 2 runs (12 atoms): 8 s (36 k-points) and 26 s (5×5×5 k-mesh) on 4 vCPUs.", "Our DFT code, r²SCAN single point with band energies, 3 runs (12 atoms, 72 k-points): from 17 s (bands at 4 k-points) to 1.8 min (bands at 76 k-points) on 4 vCPUs (Intel Xeon), summing to 2.4 min.", "Our DFT code, HSE06 single point with band energies, 2 runs (12 atoms, 60 k-points): 3.6 min (bands at 2 k-points) and 4.6 min (bands at 5 k-points) on 16 vCPUs (AMD EPYC).", "Our DFT code, HSE06 single point (12 atoms, 60 k-points): 3.1 min on 16 vCPUs (AMD EPYC).", "Our DFT code, r²SCAN single point with band energies (12 atoms, 64 k-points, bands at 4 k-points): 22 s on 4 vCPUs (AMD EPYC).", "Our DFT code, r²SCAN DFPT permittivity and Born charges with their ground state (12 atoms, 3×3×3 k-mesh): 4.0 min on 16 vCPUs (AMD EPYC).", "Our DFT code, r²SCAN DFPT Γ-point phonons with their ground state (12 atoms, 3×3×3 k-mesh): 17 min on 16 vCPUs (AMD EPYC).", "pydefect, finite-size charge corrections, 30 runs: 2 to 3 s each on 4 vCPUs (AMD EPYC), summing to 73 s.", "Its runs, timed or not, include those on the perfect crystal, and the semilocal search for the defect's structures."]}}